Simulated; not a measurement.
{"formula": "Sr2MgHfS5", "space_group": "Cmc2_1", "property": "dielectric response", "method": {"name": "r²SCAN perturbation theory, at 0 K", "program": "dft"}, "notes": ["The indices and the reflectance, at normal incidence, hold well below the gap and above the vibrations, and the polarisability is by Clausius and Mossotti's relation. A single permittivity is a mean over directions, and the single index and the reflectance follow from the mean electronic permittivity. The principal indices are listed lowest first, and the birefringence is their spread.", "Tensors have x along a and y in the plane of a and b, and a Born tensor is that of the atom at its site's listed position, with a row for each direction of the field. An element's sites are numbered in the structure's order.", "The listed frequencies are harmonic, at Γ and transverse, with each degenerate set given once. Stability away from Γ wasn't calculated.", "The static permittivity is for a cell that keeps its shape, so it leaves out any part from a piezoelectric strain.", "The values leave out spin–orbit coupling.", "The remaining notes are on the crystal's structure and ground state.", "The gap in r²SCAN is typically 20 to 30% too narrow, by our tests."], "caution": "Some of these results are doubtful; see the notes after them.", "structure": {"cell": {"a": 3.923, "b": 16.845, "c": 12.875}, "sites": [["Sr", "4a", 0, 0.0937, 0], ["Sr", "4a", 0, 0.1306, 0.361], ["Mg", "4a", 0, 0.4461, 0.2183], ["Hf", "4a", 0, 0.2198, 0.6417], ["S", "4a", 0, 0.0684, 0.6105], ["S", "4a", 0, 0.2722, 0.0058], ["S", "4a", 0, 0.2992, 0.271], ["S", "4a", 0, 0.3656, 0.6694], ["S", "4a", 0, 0.4988, 0.8873]], "relaxed_in": "r²SCAN", "starting_structure": "a calculated one from the Alexandria database"}, "values": {"static_permittivity": 22.3, "electronic_permittivity": 5.34, "ionic_permittivity": 17.0, "refractive_index": 2.31, "principal_refractive_indices": [2.189, 2.342, 2.394], "birefringence": 0.205, "reflectance_below_the_gap": 0.157, "electronic_polarisability_Å3_per_formula_unit": 30.0, "static_permittivity_tensor": [[37.7, 0, 0], [0, 15.2, 0], [0, 0, 14.2]], "electronic_permittivity_tensor": [[5.73, 0, 0], [0, 5.49, 0], [0, 0, 4.79]], "born_charges_e": [{"site": "Sr1", "mean": 2.61, "tensor": [[2.27, 0, 0], [0, 3.05, 0.52], [0, 0.38, 2.52]]}, {"site": "Sr2", "mean": 2.52, "tensor": [[2.37, 0, 0], [0, 2.33, -0.3], [0, -0.1, 2.85]]}, {"site": "Mg", "mean": 1.95, "tensor": [[1.75, 0, 0], [0, 2.36, 0.44], [0, 0.36, 1.75]]}, {"site": "Hf", "mean": 4.94, "tensor": [[6.85, 0, 0], [0, 5.03, 0.37], [0, 0.24, 2.93]]}, {"site": "S1", "mean": -2.24, "tensor": [[-1.85, 0, 0], [0, -3.36, -0.11], [0, -0.17, -1.51]]}, {"site": "S2", "mean": -2.58, "tensor": [[-3.81, 0, 0], [0, -1.53, 0.12], [0, 0.05, -2.38]]}, {"site": "S3", "mean": -2.49, "tensor": [[-3.59, 0, 0], [0, -1.78, -0.04], [0, -0.03, -2.1]]}, {"site": "S4", "mean": -2.43, "tensor": [[-1.83, 0, 0], [0, -3.53, -0.09], [0, -0.23, -1.92]]}, {"site": "S5", "mean": -2.29, "tensor": [[-2.16, 0, 0], [0, -2.58, -0.12], [0, -0.05, -2.13]]}], "infrared_active_frequencies_cm-1": [44, 51, 68, 71, 72, 80, 100, 103, 106, 110, 115, 121, 123, 127, 150, 152, 161, 177, 187, 189, 198, 207, 210, 212, 214, 223, 225, 235, 246, 250, 260, 271, 279, 288, 294, 299, 299, 333, 335, 368, 407, 433], "permittivity_that_each_adds": [0.83, 4.5, 0.01, 0.07, 0.01, 0.02, 1.49, 1.2, 2.27, 0.37, 0.0, 0.01, 0.13, 0.13, 0.01, 1.67, 0.01, 0.01, 0.05, 0.38, 0.03, 0.22, 0.05, 2.22, 0.54, 0.08, 0.02, 0.2, 0.08, 0.03, 0.04, 0.0, 0.04, 0.01, 0.03, 0.0, 0.0, 0.0, 0.0, 0.11, 0.13, 0.01], "other_optical_frequencies_cm-1": [35, 62, 91, 109, 162, 190, 210, 220, 367], "highest_polar_longitudinal_frequency_cm-1": 436}, "ground_state": {"method": "r²SCAN", "program": "dft", "energy_above_hull_meV_per_atom": 41, "magnetic_order": "none"}, "notes_on_the_results": {"notes": ["The k-mesh may be coarse for the vibrations. It wasn't refined further, since a small error in their forces would change the static permittivity by under 4%.", "Of the 17.0 that the ions add to the mean permittivity, 4.50 comes from the vibration at 51 cm⁻¹ (kinetic energy 61% Hf and 29% Sr), 2.27 from that at 106 cm⁻¹ (49% Sr, 34% S and 14% Mg) and 2.22 from that at 212 cm⁻¹ (71% S and 16% Hf). The lowest vibration that adds 0.1 or more is at 44 cm⁻¹ (46% Hf, 25% Sr and 24% S), and adds 0.83. The polar vibrations' mean frequency, weighted by what each adds and taken over inverse squares, is 77 cm⁻¹.", "The lowest optical vibration's kinetic energy is 81% Hf and 11% S, and the highest one's 66% Mg and 34% S."], "on_the_method": {"known_error": "In our tests against measurements, in r²SCAN, electronic permittivities over 5, in transition metals' compounds, were typically 16% too high (12 crystals), and static ones from 20 to 40 were 16% off (20, mostly measured at room temperature)."}}, "run_times": {"this_property": ["r²SCAN DFPT Γ-point phonons, permittivity and Born charges with their ground state (18 atoms, 81 k-points, further k-points of its own for the field's response): 2.6 min on 16 vCPUs (AMD EPYC)."]}}